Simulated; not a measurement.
{"formula": "Ti3CoAu", "space_group": "Cmcm", "property": "Bader charges", "method": {"name": "r²SCAN, with Bader's analysis of the density", "program": "our DFT code", "known_error": "In our tests on over 100 crystals, our DFT code's and VASP's mean charges of an element differed by 0.01 e in the median, and by about 0.3 e at most, in perchlorates, where our DFT code's match a calculation with all the electrons."}, "notes": ["Sites are numbered by element in the order of the structure's list, and are given only where an element's atoms differ by 0.05 e or more.", "A Bader charge is not an oxidation state: in a salt it's usually smaller, and in an alloy it also counts how the atoms share the space.", "Our own script averages the atoms' charges, and gives any maximum of the density on a bond between two like atoms of a non-metal or metalloid to those atoms.", "Electrons between the atoms, as in an electride, count as an atom's unless the density has a maximum there.", "The values leave out spin–orbit coupling.", "The remaining notes are on the crystal's structure and ground state.", "r²SCAN puts the magnetic metals Cr, Fe and Co too low in energy beside many of their compounds, so one that has been made can seem unstable, most of all where that element is among its competing phases.", "r²SCAN can give a metal moments that are too large, or that the real one lacks, and can choose the wrong order."], "structure": {"cell": {"a": 4.157, "b": 18.216, "c": 4.1}, "sites": [["Ti", "4c", 0, 0.0513, 0.25], ["Ti", "4c", 0, 0.6661, 0.25], ["Ti", "4c", 0, 0.8352, 0.25], ["Co", "4c", 0, 0.2444, 0.25], ["Au", "4c", 0, 0.4433, 0.25]], "relaxed_in": "r²SCAN", "starting_structure": "a calculated one from the Alexandria database"}, "values": {"mean_charges_e": {"Ti": 1.13, "Co": -1.51, "Au": -1.88}, "charges_of_unlike_sites_e": {"Ti1": 1.08, "Ti2": 1.14, "Ti3": 1.17}, "mean_basin_volumes_Å3": {"Ti": 11.5, "Co": 17.8, "Au": 25.4}}, "ground_state": {"method": "r²SCAN", "program": "our DFT code", "energy_above_hull_meV_per_atom": 92, "magnetic_order": "ferrimagnetic"}, "run_times": {"this_property": ["Our DFT code, r²SCAN single point with Bader charges (10 atoms, 576 k-points, spin-polarised): 47 s on 16 vCPUs (AMD EPYC)."]}}